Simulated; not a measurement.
{"formula": "Sr5Bi2OS", "space_group": "P4/mmm", "property": "effective masses", "method": {"name": "r²SCAN+rVV10 without spin–orbit coupling or phonons, as the bare bands' conductivity masses, averaged over each edge's carriers at 300 K", "program": "The DFT code and BoltzTraP2 26.3.1", "known_error": "Without spin–orbit coupling, masses in compounds of Tl, Pb, Bi, Po or At can be far off, and in our tests on two lead chalcogenides were about four times the measured ones or more."}, "notes": ["A carrier's mass is the harmonic mean over directions.", "The distance to the next band is the least at one k-point, among the states within 0.1 eV of the edge.", "Spin–orbit coupling on its heavy atoms can change the masses markedly.", "The remaining notes are on the crystal's structure and ground state.", "Without spin–orbit coupling, the gap in r²SCAN+rVV10 of a compound of Pb, Bi or Po can be far wider than the real one, as it is in PbTe and Bi₂Te₃.", "With spin–orbit coupling a gap in r²SCAN+rVV10 is usually too narrow, so it needn't be nearer the real one than the gap without."], "structure": {"cell": {"a": 4.886, "c": 11.716}, "sites": [["Sr", "1a", 0, 0, 0], ["Sr", "2e", 0, 0.5, 0.5], ["Sr", "2h", 0.5, 0.5, 0.2458], ["Bi", "2g", 0, 0, 0.2895], ["O", "1d", 0.5, 0.5, 0.5], ["S", "1c", 0.5, 0.5, 0]], "relaxed_in": "r²SCAN+rVV10", "starting_structure": "a calculated one from the Alexandria database"}, "values": {"electron_mass_mₑ": 0.29, "electron_masses_by_direction_mₑ": {"in the ab plane": 0.21, "along c": 0.97}, "electron_density_of_states_mass_mₑ": 0.34, "effective_density_of_conduction_states_at_300_K_per_cm3": 5e+18, "conduction_bottom_at": "Γ", "distance_to_the_next_conduction_band_eV": 0.06, "hole_mass_mₑ": 0.3, "hole_masses_by_direction_mₑ": {"in the ab plane": 0.21, "along c": 2.4}, "hole_density_of_states_mass_mₑ": 0.8, "effective_density_of_valence_states_at_300_K_per_cm3": 1.8e+19, "valence_top_at": "Γ", "distance_to_the_next_valence_band_eV": 0.0}, "ground_state": {"method": "r²SCAN+rVV10", "program": "dft", "energy_above_hull_meV_per_atom": 76, "magnetic_order": "none"}, "notes_on_the_results": {"notes": ["Two bands meet at the valence top, to within 5 meV."]}, "run_times": {"this_property": ["r²SCAN+rVV10 single point with band energies, 2 runs (9 atoms, 32 k-points): 8 s (bands at 1 k-point) and 13 s (bands at 30 k-points) on 4 vCPUs (AMD EPYC).", "r²SCAN+rVV10 single point with band energies, 5 runs (9 atoms, 32 k-points): from 9 s (bands at 248 k-points) to 12 s (bands at 320 k-points) on 16 vCPUs (AMD EPYC), summing to 51 s.", "BoltzTraP2, band interpolation and Boltzmann transport (9 atoms, 5 bands, 469 irreducible k-points): 13 s on 4 vCPUs (AMD EPYC).", "Together these used 16 vCPU-minutes."]}}